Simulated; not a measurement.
{"formula": "CsPaO3", "space_group": "Pm-3m", "property": "spin–orbit splittings at the band edges", "method": {"name": "r²SCAN with spin–orbit coupling", "program": "dft", "known_error": "In our tests on 11 semiconductors with no atom heavier than tellurium, r²SCAN's split-off energies were typically 5% under the measured ones (in Carrier and Wei, arXiv:cond-mat/0403409), while its gaps are usually too narrow, and its spin splittings have had only one test against measurement (Sakano et al., arXiv:1205.3005)."}, "notes": ["The bands, and so the gap, were made self-consistent with spin–orbit coupling, with no atom moved.", "The crystal has an inversion, which with time reversal keeps every level twofold, so no band's spins are split.", "The remaining notes are on the crystal's structure and ground state.", "Few compounds of Pa have been made, so a missing competing phase is likelier than usual.", "Where empty 5f levels set the gap, that in r²SCAN can be far narrower than a hybrid functional's, and we haven't tested it against measurement.", "With spin–orbit coupling a gap in r²SCAN is usually too narrow, so it needn't be nearer the real one than the gap without."], "caution": "The crystal's structure or ground state is in some doubt; see the notes after the results.", "values": {"r²SCAN_gap_without_the_coupling_eV": 3.21, "r²SCAN_gap_with_the_coupling_eV": 2.55, "valence_top_at": "Γ", "conduction_bottom_at": "R", "valence_split_off_energy_eV": 1.43, "valence_spin_splitting_meV": 0, "valence_spin_splitting_coefficient_α_eV_Å": 0, "conduction_spin_splitting_meV": 0, "conduction_spin_splitting_coefficient_α_eV_Å": 0}, "structure": {"cell": {"a": 4.43}, "sites": [["Cs", "1a", 0, 0, 0], ["Pa", "1b", 0.5, 0.5, 0.5], ["O", "3c", 0, 0.5, 0.5]], "relaxed_in": "r²SCAN", "starting_structure": "a calculated one from the Materials Project"}, "ground_state": {"method": "r²SCAN", "program": "dft", "energy_above_hull_meV_per_atom": 5, "magnetic_order": "none"}, "notes_on_the_results": {"notes": ["Without the coupling, the valence edge at Γ is a threefold level. With it, the edge there is fourfold, counting spins, and a twofold level lies 1.43 eV lower, which is the split-off energy.", "Without the coupling, the conduction edge isn't a threefold level that lies clear of the other bands, so it gets no split-off energy.", "The remaining notes are on the crystal's structure and ground state.", "The crystal lies 5 meV per atom above another structure of this formula, one from our own calculations in space group Fd-3m."]}, "run_times": {"this_property": ["r²SCAN+SOC single point with band energies (5 atoms, 5×5×5 k-mesh, with a search for the band edges over many further k-points): 4 s on 16 vCPUs (Intel Xeon)."]}}